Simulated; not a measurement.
{"formula": "HgZnSe2", "space_group": "Pna2_1", "property": "point defect", "of": {"defect": "Zn vacancy"}, "method": {"name": "r²SCAN+rVV10 supercell at one k-point, searched from several starting structures in PBEsol, corrected for its size, and set against HSE06's band edges", "program": "VASP 6.6.1, with our DFT code for the band edges and the permittivity, and pydefect 0.10.1 for the correction", "known_error": "This sort of defect wasn't checked systematically, but donors' levels deeper than 0.1 eV were 0.4 eV from measured ones on average, and anion vacancies' 0.6 eV, and localised holes were up to 0.8 eV too deep; formation energies were 0.5 eV off for Schottky and Frenkel pairs, nearly all in halides, and a like calculation of neutral oxygen vacancies was 0.8 eV off."}, "notes": ["Charges from +4 to −2 were calculated, in a supercell of 48 atoms whose images lie 9.9 Å apart. There, at one mean-value k-point, away from Γ, VASP relaxed 38 defect structures with PBEsol, and then, with r²SCAN+rVV10, the best at each charge that the defect held. A relaxation stops, often at its first step in the second functional, once it is predicted to gain under 4 meV more in the first or 8 meV in the second, and that gain is counted. One that runs out of steps may have up to 50 meV left. The size correction (after Kumagai and Oba) uses a static permittivity of 13.9 to 15.2 by axis.", "The remaining notes are on the crystal's structure and ground state.", "Without spin–orbit coupling, a narrow gap in r²SCAN+rVV10 of a compound of Sb, Te, Hg or Tl can be too wide as well as too narrow."], "caution": "Some of these results are doubtful; see the notes after them.", "values": {"host_band_gap_eV": 1.07, "stable_charges": [2, 0, -1, -2], "transition_levels": [{"charges": "+2/0", "above_valence_band_eV": 0.17, "below_conduction_band_eV": 0.9}, {"charges": "0/-1", "above_valence_band_eV": 0.45, "below_conduction_band_eV": 0.62}, {"charges": "-1/-2", "above_valence_band_eV": 0.47, "below_conduction_band_eV": 0.6}], "formation_energy_with_fermi_level_at_valence_band_top_eV": {"+4": 1.66, "+3": 1.36, "+2": 1.01, "+1": 1.54, "0": 1.34, "-1": 1.79, "-2": 2.26}, "formation_energy_with_fermi_level_in_mid_gap_eV": 1.19, "growth_for_these_energies": {"favours_the_defect": "most", "chemical_potentials_from_elements_at_0_K_eV": {"Zn": -1.66}, "in_equilibrium_with": ["the phases into which the crystal would decompose, in its place", "elemental Se", "solid ZnSe from the Materials Project"]}, "opposite_growth": {"chemical_potentials_from_elements_at_0_K_eV": {"Zn": -1.15}, "in_equilibrium_with": ["the phases into which the crystal would decompose, in its place", "elemental Hg", "solid HgSe from the Materials Project", "solid ZnSe from the Materials Project"], "adds_to_formation_energy_eV": 0.51}, "unpaired_electrons": {"+2": 0, "0": 0, "-1": 1, "-2": 0}, "capture_of_a_carrier": {"charge_before": 2, "captures": "electron", "zero_phonon_line_eV": 0.54, "relaxation_energy_eV": 0.86, "mean_phonon_energy_meV": 13, "huang_rhys_factor": 63.8, "classical_barrier_to_nonradiative_capture_eV": 0.03, "emission_peak_if_radiative_eV": null, "emission_width_at_300_K_eV": null}}, "structure": {"cell": {"a": 7.162, "b": 8.323, "c": 6.83}, "sites": [["Hg", "4a", 0.0875, 0.1241, 0], ["Zn", "4a", 0.0788, 0.6255, 0.0027], ["Se", "4a", 0.0678, 0.6113, 0.6452], ["Se", "4a", 0.0963, 0.1387, 0.6113]], "relaxed_in": "r²SCAN+rVV10", "starting_structure": "a calculated one from the Alexandria database"}, "ground_state": {"method": "r²SCAN+rVV10", "program": "our DFT code", "energy_above_hull_meV_per_atom": 20, "magnetic_order": "none"}, "notes_on_the_results": {"notes": ["Aligned by the mean electrostatic potential, HSE06's valence-band top lies 0.28 eV below r²SCAN+rVV10's, and its conduction-band bottom 0.28 eV above r²SCAN+rVV10's, whose gap is 0.51 eV with the supercell's settings. These values leave out spin–orbit coupling, which narrows the ground state's gap by 0.10 eV. Unless it is said below, a deep level stays put while those edges move, so its depth changes by that edge's shift.", "The level (+2/0) takes more than one electron at once (negative U), and there the charge +1 lies 0.36 eV higher. At the level (−1/−2) the hole is localised on a single Se (one with 2 Hg and 1 Zn neighbours), though it is at the point of spreading. Its energy is taken from the orbital that it empties, in the distorted cell with that orbital filled, since r²SCAN would spread it out, and moves with the valence-band top from r²SCAN to HSE06. In our tests holes that spread this far over their neighbours came out 0.2 to 0.3 eV too deep in a cell of the usual size.", "At a charge of −2, its 4 nearest Se (at first 2.44 Å away) move about 0.2 Å inwards. At a charge of 0, its 4 nearest Se (at first 2.44 Å away) move by 0.2 to 0.5 Å inwards, and two Se have formed a bond of 2.41 Å. At a charge of +2, one Se atom nearby moves 1.9 Å towards the site, and then has 2 Se at 2.38 Å. At a charge of −1 the defect has the localised hole. 37% of its orbital is on one Se, with 17% in all on two more Se nearby. The first Se's bond to Zn, of 2.42 Å, lengthens by 0.04 Å, and its 2 bonds to Hg, of 2.61 Å, lengthen by 0.04 Å. The Se moves 0.30 Å relative to those neighbours.", "At a charge of +4 it or the atoms near it can rearrange, but the best such structure that was found misses being stable by 0.65 eV where it comes nearest: one Se atom nearby moves 2.4 Å, into the empty site, and then has 3 Se at 2.35 to 2.43 Å.", "These energies put the crystal 20 meV per atom above its competing phases of other formulas, which is within the functional's error, so it is taken as level with them, which narrows the chemical potentials' range or fixes them.", "At a charge of +2 the defect can capture an electron from the conduction-band bottom, which frees 0.54 eV. The atoms then move, by 14.4 amu^½ Å in mass-weighted distance, and give 0.86 eV to phonons, which is more than that, so it gives off no light. Of that relaxation, 0.06 eV is the correction for the cell's size, mostly for the ions' polarisation beyond it. The motion and its forces are only those within the cell. By the forces that set off that motion, the phonons' mean energy is 13 meV, and so the Huang–Rhys factor is 64. The two states' parabolas cross 0.03 eV up, which is the classical barrier to capture without light. Any error in HSE06's gap passes into these energies. This capture is at the level (+2/+1), 0.53 eV above the valence-band top and 0.54 eV below the conduction-band bottom. That isn't among the levels above, since the state at a charge of +1 misses being stable by 0.36 eV where it comes nearest. In that state, with one unpaired electron and 69% of the atoms' spin on two Se, one Se atom nearby moves 1.3 Å towards the site, and then has 1 Se at 2.36 Å and 1 Hg at 2.68 Å. Stiff modes rule the phonons' mean energy, so the Huang–Rhys factor is a lower bound. In our tests in GaN, this method's emission peaks were 0.15 to 0.9 eV too low.", "At a charge of 0 or above, the vacancy's holes can bond the anions around it in many ways. So further starting structures brought those anions together, or moved one towards the empty site. The most promising new structures, if any, were also relaxed in r²SCAN+rVV10, and count where it finds them clearly lower. A still lower one isn't ruled out. That near the valence-band top, and at so high a charge, (+2/0) may not lie in the gap at all, given the error of the correction for the cell's size.", "At a charge of +3, where it isn't stable, the last carriers may be the band's own, which only so small a cell holds near the defect. The level (+2/0) lies inside r²SCAN's own valence band, and would leave the gap if it moved with that edge to HSE06's. The charge −1 is stable by only 0.01 eV, which is within this method's error, so it may not be stable at all. Only the nearest neighbours are listed, so longer bonds may be left out.", "Another form of this crystal is 3 meV per atom lower, so this one may be unstable to a distortion that this supercell can't hold."]}, "run_times": {"this_property": ["Our DFT code, r²SCAN single point, 2 runs (16 atoms): 31 s (36 k-points) and 46 s (96 k-points) on 4 vCPUs (AMD EPYC).", "Our DFT code, r²SCAN single point with band energies (16 atoms, 72 k-points, bands at 93 k-points): 37 s on 16 vCPUs (AMD EPYC).", "Our DFT code, r²SCAN single point with band energies, 2 runs (16 atoms, bands at 4 k-points): 30 s (54 k-points) and 61 s (72 k-points) on 4 vCPUs (AMD EPYC).", "Our DFT code, HSE06 single point (16 atoms, 54 k-points): 2.6 min on 32 vCPUs (AMD EPYC).", "Our DFT code, r²SCAN DFPT Γ-point phonons, permittivity and Born charges with their ground state (16 atoms, 96 k-points, further k-points of its own for the field's response): 5.2 min on 16 vCPUs (AMD EPYC).", "pydefect, finite-size charge corrections, 40 runs: 2 to 4 s each on 4 vCPUs, summing to 93 s.", "Its runs, timed or not, include those on the perfect crystal, and any on an element, but not those behind its hull of competing phases."]}}